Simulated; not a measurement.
{"formula": "TiSi", "space_group": "Pnma", "property": "lattice thermal conductivity", "of": {"temperature_K": 600}, "method": {"name": "the phonons' Boltzmann equation with three-phonon, four-phonon and isotope scattering but none by electrons, and wave-like tunnelling between branches, on forces from r²SCAN", "program": "The DFT code, phono3py 4.13 and FourPhonon 1.3, with our own scripts for the force constants", "known_error": "In our test on six metals, against the lattice's part in published calculations that have the electrons' scattering, three came within 15% and three were about 2 to 4 times too high, and four carbides and nitrides that we checked for their high values were 4 to 9 times too high."}, "notes": ["The conductivity is a mean over directions, for the perfect lattice as it is at 0 K, whether or not that survives to this temperature.", "The force constants were fitted to the forces in 140 randomly displaced supercells, without the long-range forces of Born charges, which need a gap.", "In r²SCAN the crystal has no gap, or one of under 0.1 eV. Heat that electrons carry, which is most of a good metal's, is left out, and so is their scattering of phonons. In our test, InAs, InSb and black phosphorus, whose calculated gaps are under 0.1 eV, came within 13% of their measured conductivities. Cu, TiC and θ-TaN came within 15% of the lattice's part in published calculations that have that scattering, but W was 4 times as high. Al was about 2 to 3.5 times as high as published even without it.", "The strongest bonds set the cubic forces' share, which says little of a loosely held atom.", "The carriers' medians are weighted by the heat that each mode carries, and that of the free path needn't be the product of the other two. These medians follow whichever modes still carry the heat, so more scattering can raise them.", "Branches are counted from the lowest at each wavevector.", "The phonons' mesh has 1,485 wavevectors, and a listed mode's share of the heat is that of all its equivalent wavevectors together. The modes nearest Γ also stand for the longer waves that the mesh misses, so their shares, and those of the lowest frequencies, depend on the mesh.", "Tunnelling between branches is in the conductivity, and is left out of the shares of the heat and of the medians. Tunnelling isn't calculated again for any figure in grains, with one isotope or without four-phonon scattering.", "The grains' walls are taken to scatter every phonon.", "The heat capacity and the diffusivity too are the vibrations' alone.", "The supercells' electrons are smeared by 0.2 eV, which weakens any anomaly that comes from the Fermi surface.", "Wavevectors q are in the reciprocal axes of the conventional cell."], "structure": {"cell": {"a": 6.513, "b": 3.628, "c": 4.99}, "sites": [["Ti", "4c", 0.1759, 0.25, 0.1282], ["Si", "4c", 0.044, 0.25, 0.6449]], "relaxed_in": "r²SCAN", "starting_structure": "a calculated one from the Materials Project"}, "values": {"conductivity_W_per_m_K": 13, "conductivity_by_axis_W_per_m_K": {"a": 13, "b": 15, "c": 13}, "isotopically_pure_conductivity_W_per_m_K": 14, "conductivity_in_100_nm_grains_W_per_m_K": 9.8, "lattice_thermal_diffusivity_mm2_per_s": 5.0, "isochoric_heat_capacity_MJ_per_m3_K": 2.68, "heat_carriers": {"median_free_path_nm": 22, "median_speed_km_per_s": 4.2, "median_lifetime_ps": 5.4, "percent_of_heat_capacity_that_carries_half_the_heat": 2.5}, "frequency_below_which_heat_is_carried_cm-1": {"50%": 135, "90%": 239}, "percent_of_heat_by_frequency_cm-1": {"0 to 50": 12, "50 to 100": 23, "100 to 150": 24, "150 to 200": 23, "200 to 250": 10, "250 to 300": 3, "300 to 350": 4, "over 350": 2}, "percent_of_heat_by_branch": {"1": 25, "2": 19, "3": 27, "4": 6, "5": 5, "6": 2, "7 to 24": 15}, "modes_that_carry_the_most_heat": [{"branch": 3, "at": "q = (1/9, 0, 0)", "equivalent_wavevectors": 2, "frequency_cm-1": 42, "speed_km_per_s": 7.2, "lifetime_ps": 72, "percent_of_heat": 2.3}, {"branch": 3, "at": "q = (0, 1/15, 1/11)", "equivalent_wavevectors": 4, "frequency_cm-1": 70, "speed_km_per_s": 7.9, "lifetime_ps": 28, "percent_of_heat": 2.1}, {"branch": 3, "at": "q = (1/9, 0, 1/11)", "equivalent_wavevectors": 4, "frequency_cm-1": 67, "speed_km_per_s": 8.0, "lifetime_ps": 22, "percent_of_heat": 1.6}, {"branch": 3, "at": "q = (0, 1/15, 0)", "equivalent_wavevectors": 2, "frequency_cm-1": 49, "speed_km_per_s": 7.9, "lifetime_ps": 32, "percent_of_heat": 1.4}, {"branch": 3, "at": "q = (1/9, 1/15, 1/11)", "equivalent_wavevectors": 8, "frequency_cm-1": 86, "speed_km_per_s": 8.1, "lifetime_ps": 10, "percent_of_heat": 1.4}, {"branch": 3, "at": "q = (0, 0, 1/11)", "equivalent_wavevectors": 2, "frequency_cm-1": 52, "speed_km_per_s": 8.5, "lifetime_ps": 25, "percent_of_heat": 1.2}, {"branch": 1, "at": "q = (1/9, 1/15, 1/11)", "equivalent_wavevectors": 8, "frequency_cm-1": 44, "speed_km_per_s": 4.4, "lifetime_ps": 28, "percent_of_heat": 1.1}, {"branch": 2, "at": "q = (0, 0, 1/11)", "equivalent_wavevectors": 2, "frequency_cm-1": 29, "speed_km_per_s": 4.8, "lifetime_ps": 64, "percent_of_heat": 1.0}], "heat_capacity_weighted_anharmonic_linewidth_percent_of_frequency": 0.84, "cubic_forces_at_classical_thermal_displacements_percent_of_harmonic": 19, "four_phonon_percent_of_heat_carrying_phonons_scattering": 5, "tunnelling_percent_of_conductivity": 2}, "ground_state": {"method": "r²SCAN", "program": "dft", "energy_above_hull_meV_per_atom": 0, "magnetic_order": "none"}, "notes_on_the_results": {"notes": ["The conductivity would be 6% higher without four-phonon scattering, and 1% lower in the relaxation-time approximation.", "Our own correction for the longest sound waves, which phono3py's mesh samples poorly, gives 7% of the conductivity.", "A separate calculation of its harmonic spectrum, by frozen waves, found no imaginary mode at its own wavevectors."]}, "run_times": {"this_property": ["Drawing of randomly displaced supercells: 2 s on 4 vCPUs (AMD EPYC).", "r²SCAN single point, 144 runs: from 7 s (24 atoms, 42 k-points) to 93 s (40 atoms, 80 k-points) on 16 vCPUs, summing to 50 min.", "phono3py and FourPhonon, phonon Boltzmann transport with three-phonon scattering and randomly sampled four-phonon processes, after a fit of force constants to given forces (8 atoms, 1,485 three-phonon q-points): 5.3 min on 16 vCPUs (AMD EPYC).", "Together these used 15 vCPU-hours."]}}